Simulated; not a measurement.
{"formula": "VO(S2O7)(SO4)", "space_group": "P-1", "property": "band gap", "method": {"name": "HSE06, without phonons or spin–orbit coupling", "program": "dft", "known_error": "We have no test on such magnets, and in our tests on 44 magnetic insulators of 3d metals HSE06 missed the measured gap by 0.7 eV on average."}, "notes": ["The least direct gap is taken within one spin.", "HSE06's band edges were sought on its k-mesh, at points where the ground state's bands lie at or near their edges, and where its own levels pointed to a narrower gap. So a place that symmetry doesn't fix is usually taken from those bands, and is only rough.", "Coordinates of k are in the reciprocal axes of the conventional cell.", "The remaining notes are on the crystal's structure and ground state.", "r²SCAN+rVV10 can choose the wrong magnetic order, or give one to a crystal that really has none."], "caution": "The crystal's structure or ground state is in some doubt; see the notes after the results.", "values": {"band_gap_eV": 0.82, "gap_type": "indirect, but nearly direct", "valence_top_at": "near k = (0.19, 0.13, 0.37)", "conduction_bottom_at": "zone-boundary point k = (0, 0, 0.5)", "least_direct_gap_eV": 0.83, "least_direct_gap_at": "near k = (0.12, 0.11, 0.47)", "sizes_of_the_largest_moments_within_atomic_spheres_μB": {"O": 0.33}}, "structure": {"cell": {"a": 5.075, "b": 8.559, "c": 9.418, "alpha": 83.07, "beta": 82.68, "gamma": 87.74}, "sites": [["V", "2i", 0.2384, 0.2739, 0.194], ["S", "2i", 0.1492, 0.2106, 0.7387], ["S", "2i", 0.2258, 0.6936, 0.0361], ["S", "2i", 0.305, 0.7132, 0.6111], ["O", "2i", 0.1091, 0.2058, 0.5924], ["O", "2i", -0.017, 0.244, 0.051], ["O", "2i", 0.0465, 0.6439, 0.6956], ["O", "2i", 0.1687, 0.7737, 0.1797], ["O", "2i", 0.2308, 0.5258, 0.0691], ["O", "2i", 0.2345, 0.1002, 0.2612], ["O", "2i", 0.2779, 0.3447, 0.7747], ["O", "2i", 0.2962, 0.8817, 0.5995], ["O", "2i", 0.2525, 0.0645, 0.8092], ["O", "2i", 0.362, 0.6386, 0.483], ["O", "2i", 0.4839, 0.7595, 0.9755], ["O", "2i", 0.4948, 0.3526, 0.2824]], "relaxed_in": "r²SCAN+rVV10", "starting_structure": "a calculated one from the Alexandria database"}, "ground_state": {"method": "r²SCAN+rVV10", "program": "dft", "energy_above_hull_meV_per_atom": 50, "band_gap_eV": 0.23, "magnetic_order": "ferromagnetic", "kind_of_order_is_decided_in_this_method": false}, "notes_on_the_results": {"notes": ["At their nearest, the two edges' k-points lie 0.28 Å⁻¹ apart.", "Both edges belong to the minority spin.", "The remaining notes are on the crystal's structure and ground state.", "The crystal's relaxation moved far from the starting structure.", "The magnetic order is undecided, since the lowest states are too close to rank with confidence.", "The gap depends on the order: in r²SCAN+rVV10 and on the same k-points, another state, with opposed spins and no net moment, has a gap that is 0.06 eV wider."]}, "run_times": {"this_property": ["HSE06 single point with band energies, 2 runs (32 atoms, 20 k-points, spin-polarised): 71 s (bands at 14 k-points) and 77 s (bands at 9 k-points) on 16 vCPUs (AMD EPYC).", "PBEsol+U single point (32 atoms, 8 k-points, spin-polarised): 13 s on 4 vCPUs (AMD EPYC).", "HSE06 single point (32 atoms, 20 k-points, spin-polarised): 43 s on 16 vCPUs (AMD EPYC).", "Together these used 52 vCPU-minutes."]}}